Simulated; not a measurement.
{"formula": "Cs8Au3Br4", "space_group": "C2/m", "property": "relaxed structure and formation energy", "method": {"name": "r²SCAN+rVV10", "program": "our DFT code"}, "notes": ["A learned potential took the relaxation's first steps, and DFT finished it. No distortion of lower symmetry was looked for, except any that an order of spins or orbitals brings, so the crystal may be unstable against one.", "The values with spin–orbit coupling rest on a further run, with no atom moved and the spins started along c. All the others leave it out. In our tests on six compounds, our DFT code and VASP differed by 0.01 eV per atom on average in the coupling's effect on the formation energy.", "In our tests the cohesive energies of 22 transition metals missed by 0.4 eV per atom on average, and a compound carries its elements' errors in proportion.", "A label such as Cs1 counts that element's sites, in the structure's order.", "The formation energy is relative to bcc Cs, fcc Au and solid Br₂.", "Our list of phases has no other structure of this formula, so none was compared.", "Its gap is called direct or indirect in the zone of the magnetic cell, which is twice as large as the crystal's primitive cell and folds its bands.", "Its band edges weren't searched for again with spin–orbit coupling, so its gap with that may be too wide. Its two gaps alone don't show whether spin–orbit coupling has inverted the bands.", "With spin–orbit coupling a gap in r²SCAN+rVV10 is usually too narrow, unless the bands are inverted, so it needn't be nearer the real one than the gap without.", "r²SCAN+rVV10 can choose the wrong magnetic order, or give one to a crystal that really has none."], "values": {"formation_energy_eV_per_atom": -1.153, "energy_above_hull_meV_per_atom": 79, "cohesive_energy_eV_per_atom": 2.73, "band_gap_eV": 0.26, "gap_is_direct": false, "least_direct_gap_eV": 0.41, "density_g_per_cm3": 4.38, "volume_Å3_per_atom": 49.86, "magnetic_order": "antiferromagnetic", "kind_of_order_is_decided_in_this_method": true, "net_moment_μB_per_formula_unit": 0.0, "formation_energy_with_spin_orbit_eV_per_atom": -1.126, "band_gap_with_spin_orbit_eV": 0.13, "dimensions_of_bonding": 3, "is_polar": false, "nearest_neighbours_Å": {"Cs–Br": 3.58, "Cs–Au": 3.59}, "neighbours": {"Cs1": "3 Au (1 at 3.59 and 2 at 3.60 Å) and 3 Br (2 at 3.61 and 1 at 3.62 Å)", "Cs2": "3 Br (1 at 3.59 and 2 at 3.60 Å) and 2 Au at 3.61 Å", "Cs3": "4 Br (3 at 3.60 and 1 at 3.61 Å) and 1 Au at 3.60 Å", "Cs4": "2 Br at 3.58 and 3.59 Å and 3 Au at 3.60 Å", "Au1 and Au2": "6 Cs at 3.59 to 3.61 Å [octahedron]", "Br1, Br2 and Br3": "6 Cs at 3.58 to 3.62 Å [BrCs₆ octahedron]"}, "lowest_mixture_of_other_formulas": [{"formula": "CsBr", "space_group": "Pm-3m", "share_of_atoms": 0.533, "formation_energy_eV_per_atom": -2.06, "structure_is_from": "the Materials Project"}, {"formula": "Cs5Au4", "space_group": "Pnma", "share_of_atoms": 0.36, "formation_energy_eV_per_atom": -0.295, "structure_is_by_analogy": true}, {"formula": "Cs5Au3", "space_group": "P4/ncc", "share_of_atoms": 0.107, "formation_energy_eV_per_atom": -0.253, "structure_is_from": "Alexandria"}], "energy_above_that_mixture_meV_per_atom": 79}, "structure": {"cell": {"a": 14.39, "b": 14.409, "c": 10.131, "beta": 134.6}, "sites": [["Cs", "4g", 0, 0.2488, 0], ["Cs", "4h", 0, 0.2509, 0.5], ["Cs", "4i", 0.2496, 0, 0.4995], ["Cs", "4i", 0.2524, 0, 0.0042], ["Au", "2a", 0, 0, 0], ["Au", "4e", 0.25, 0.25, 0], ["Br", "2b", 0, 0.5, 0], ["Br", "2d", 0, 0.5, 0.5], ["Br", "4f", 0.25, 0.25, 0.5]], "relaxed_in": "r²SCAN+rVV10", "before_relaxation": {"source": "a calculated one from the Alexandria database", "space_group": "C2/m", "cell": {"a": 14.795, "b": 14.809, "c": 10.427, "beta": 134.68}, "sites": [["Cs", "4g", 0, 0.2491, 0], ["Cs", "4h", 0, 0.2528, 0.5], ["Cs", "4i", 0.2529, 0, 0.5018], ["Cs", "4i", 0.2557, 0, 0.0076], ["Au", "2a", 0, 0, 0], ["Au", "4e", 0.25, 0.25, 0], ["Br", "2b", 0, 0.5, 0], ["Br", "2d", 0, 0.5, 0.5], ["Br", "4f", 0.25, 0.25, 0.5]]}}, "notes_on_the_results": {"notes": ["The hull is built from a list of measured and predicted phases of these elements, in the same method. Most of those were relaxed by a learned potential and then loosely by DFT, which in a few left the potential's cell as it was. Unlike the crystal, the competing phases and elements weren't searched for opposed orders of spins that no one atom holds, which could lower some of them.", "Each spin is spread over several atoms or lies between them. The spin density's absolute value adds up to 0.93 μB per formula unit, and the moments within atomic spheres, without their signs, to 0.09. The state that counts as parallel spins has a net moment of 1.00 μB per formula unit."], "on_the_method": {"known_error": "On compounds with a large volume per atom in our tests, it missed measured formation enthalpies by 0.06 eV per atom and volumes by 1.7% on average. Its competing phases and elements may have used any of our builds. Put on one zero, their energies agreed within 0.13 meV per atom in nine of ten, but about one magnetic run in fifty ended in another state."}}, "run_times": {"relaxation_and_ground_state": ["The learned potential PET-MAD, first guess at the structure, which DFT may not use (15 atoms): 11 s on 4 vCPUs (AMD EPYC).", "Our DFT code, r²SCAN+rVV10 single point, 13 runs (spin-polarised): from 6 s (15 atoms, 16 k-points, light settings) to 29 s (15 atoms, 4×4×4 k-mesh) on 16 vCPUs (Intel Xeon), summing to 3.7 min.", "Our DFT code, r²SCAN+rVV10 single point (15 atoms, 16 k-points, light settings): 15 s on 4 vCPUs (Intel Xeon).", "Our DFT code, r²SCAN+rVV10 relaxation, 6 runs (15 atoms): from 27 s (5×5×5 k-mesh, 2 steps) to 62 s (3×3×3 k-mesh, spin-polarised, 5 steps) on 16 vCPUs (Intel Xeon), summing to 3.8 min.", "Our DFT code, r²SCAN+rVV10 single point, 23 runs (spin-polarised): from 25 s to 5.8 min (both of those: 30 atoms, 4 k-points, light settings) on 4 vCPUs (Intel Xeon), summing to 38 min.", "Our DFT code, r²SCAN+rVV10 single point, 4 runs (30 atoms, spin-polarised): from 53 s (32 k-points) to 4.0 min (64 k-points) on 16 vCPUs (Intel Xeon), summing to 8.0 min.", "Our DFT code, r²SCAN+rVV10 relaxation (30 atoms, 30 k-points, spin-polarised, 2 steps): 3.6 min on 16 vCPUs (Intel Xeon).", "Our DFT code, r²SCAN+rVV10 single point with band energies, 3 runs (30 atoms, 30 k-points, spin-polarised): from 51 s (bands at 15 k-points) to 4.0 min (bands at 54 k-points) on 16 vCPUs (Intel Xeon), summing to 8.1 min.", "Our DFT code, r²SCAN+rVV10 single point with band energies (30 atoms, 8 k-points, bands at 10 k-points, spin-polarised): 5.8 min on 4 vCPUs (Intel Xeon).", "Our DFT code, r²SCAN+rVV10+SOC single point with band energies (30 atoms, 8 k-points, bands at 10 k-points): 21 min on 16 vCPUs (Intel Xeon).", "Together these used 16 vCPU-hours."]}}